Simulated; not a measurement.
{"formula": "Rb3PdH5", "space_group": "P4/mbm", "property": "point defect", "of": {"defect": "H vacancy", "site": ["H", "2b", 0, 0, 0.5]}, "method": {"name": "HSE06 supercell at one k-point, with the atoms held where r²SCAN left them after a search in PBEsol, and corrected for its size", "program": "VASP 6.6.1, with our DFT code for the band gap and the permittivities, and pydefect 0.10.1 for the correction", "known_error": "Seven anion vacancies' levels were 0.5 eV from measured ones on average."}, "notes": ["The remaining notes are on the crystal's structure and ground state.", "The gap in r²SCAN is typically 20 to 30% too narrow, by our tests."], "caution": "Some of these results are doubtful; see the notes after them.", "values": {"host_band_gap_eV": 3.8, "stable_charges": [1, 0, -1], "further_charges_may_be_stable": true, "transition_levels": [{"charges": "+1/0", "above_valence_band_eV": 2.64, "below_conduction_band_eV": 1.16}, {"charges": "0/-1", "above_valence_band_eV": 3.53, "below_conduction_band_eV": 0.27}]}, "structure": {"cell": {"a": 7.727, "c": 6.024}, "sites": [["Rb", "2a", 0, 0, 0], ["Rb", "4h", 0.1841, 0.6841, 0.5], ["Pd", "2d", 0, 0.5, 0], ["H", "2b", 0, 0, 0.5], ["H", "8k", 0.3922, 0.8922, 0.1911]], "relaxed_in": "r²SCAN", "starting_structure": "a measured one, of the deuterated compound, from the Crystallography Open Database"}, "ground_state": {"method": "r²SCAN", "program": "our DFT code", "energy_above_hull_meV_per_atom": 0, "magnetic_order": "none"}, "notes_on_the_results": {"notes": ["Charges from +1 to −1 were calculated, in a supercell of 54 atoms whose images lie 9.8 Å apart. There, at one mean-value k-point, away from Γ, VASP relaxed seven defect structures with PBEsol, and then, with r²SCAN, the best at each charge that the defect held. A relaxation stops, often at its first step in the second functional, once it is predicted to gain under 4 meV more in the first or 8 meV in the second, and that gain is counted. One that runs out of steps may have up to 50 meV left. The size correction (after Kumagai and Oba) uses a static permittivity of 7.9 to 8.9 by axis. Of two sites it is on the one that is lowest at a charge of +1, by 1.24 eV in PBEsol. Its other charges were started only there, and on another site its levels may differ.", "VASP then ran HSE06 on three of the defect's structures and on the perfect cell, with the atoms held. Those are the states that were stable in r²SCAN or might become so, and the hybrid hasn't tested any other charge. The valence-band top is the perfect cell's highest level, moved by r²SCAN's step from its k-point to the true top, and the gap of 3.8 eV is HSE06's by our DFT code.", "As the Fermi level rises through the gap, the defect's charge seems to go from +1 to 0, then −1. (+1/0) lies 2.64 eV above the valence-band top and 1.16 eV below the conduction-band bottom. (0/−1) lies 3.53 eV above the valence-band top and 0.27 eV below the conduction-band bottom.", "Counting from the valence-band top, the study from r²SCAN's energies, in the same gap, has (+1/0) at 2.56 eV; (0/−1) at 3.57 eV.", "At a charge of +1, its 6 nearest Rb (at first 2.83 to 3.01 Å away) move about 0.15 Å outwards. At a charge of 0, with one unpaired electron and 81% of the atoms' spin on six Rb, its 6 nearest Rb (at first 2.83 to 3.01 Å away) move about 0.1 Å outwards. At a charge of −1, its 6 nearest Rb (at first 2.83 to 3.01 Å away) move about 0.1 Å outwards.", "The study in r²SCAN has these doubts, which the hybrid hasn't tested. A separate search, for the crystal's doping limits, found this defect lower, with a formation energy at the valence-band top of 3.48 eV at a charge of −1, though perhaps on another site. So a stable charge or a level may be missing or wrong here.", "In the study in r²SCAN, the last electron at a charge of −1 is bound hardly more deeply, if at all, than one that traps itself in the perfect crystal, which gains 0.57 eV with its self-interaction avoided. So it may belong or pass to the host, and that charge may not be stable. In such a compound of Pd, HSE06's gap may be too wide as well as too narrow, and the levels' depths err with it."]}, "run_times": {"this_property": ["Our DFT code, r²SCAN single point (18 atoms, 36 k-points): 14 s on 4 vCPUs (Intel Xeon).", "Our DFT code, HSE06 single point with band energies (18 atoms, 3×3×3 k-mesh, bands at 2 k-points): 23 s on 16 vCPUs (AMD EPYC).", "Our DFT code, r²SCAN single point with band energies (18 atoms, 54 k-points, bands at 4 k-points): 17 s on 4 vCPUs (Intel Xeon).", "Our DFT code, r²SCAN DFPT Γ-point phonons, permittivity and Born charges with their ground state (18 atoms, 36 k-points, further k-points of its own for the field's response): 17 s on 16 vCPUs (AMD EPYC).", "pydefect, finite-size charge corrections, 8 runs: 2 to 4 s each on 4 vCPUs (AMD EPYC), summing to 21 s.", "Its runs, timed or not, include those on the perfect crystal, and the semilocal search for the defect's structures."]}}